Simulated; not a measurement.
{"material": "amorphous B₇₅Si₂₅ at 2.494 g/cm³", "family": "covalent amorphous films", "design": {"base": "B", "second": "Si", "second_percent": 25, "third": null, "third_percent": 0, "fourth": null, "fourth_percent": 0, "packing": 104}, "nominal_atomic_percent": {"B": 75.0, "Si": 25.0}, "method": "One cell of this glass, which learned potentials quenched from the melt and DFT then relaxed. One cell's values scatter about the glass's. Springs hindered gas molecules from forming while it was hot, and where there is Si they also hinder any O from bonding to C or H. The density is an input. So fast a quench leaves far more dangling bonds than a real film has, and the composition may really crystallise or unmix. VASP then calculated the cells in r²SCAN+rVV10 at one k-point, without spin. A cell counts as relaxed if no force is over 0.15 eV/Å. A learned potential proposes how the ions follow a strain or a field, and directions in which it slides are pinned. That can leave one cell's modulus a fifth too high. The moduli are Voigt's averages, an upper bound. Neighbours are counted within 0.4 Å of the sum of their covalent radii but not across four-membered rings, and their means are over the atoms other than hydrogen. The mean bond length averages each kind of bond's median, and leaves out bonds to hydrogen. The formation energy is from the elements' crystals and molecules, whose runs had their own cutoff and k-meshes, with no correction. The electrons' responses are plain r²SCAN's. The spectrum is of independent electrons on a finer mesh, with the empty bands raised by HSE06's shift. The index is at 633 nm, from ε∞ in a finite field, with that spectrum's dispersion. A defect's absorption can pull a cell's index below √ε∞.", "check_against_measurements": {"summary": "Against measurements on deposited films, at their measured densities, this method's mean error, and its root-mean-square error in a change, were: Young's modulus 15% high and 31% (9 cases, and 4 with no value); index 31% high and 76% (10 cases, and 7 with no value); dielectric constant κ 4% low and 23% (13 cases, and 1 with no value). Over amorphous materials of all sorts, they were 1% high and 2% for 50 bond lengths, and 1% high and 13% for 53 coordination numbers. The index did no better than predicting no change. No formation energy or thermal conductivity was compared.", "properties": {"Young's modulus": {"bar": "missed, with an error in a change of 31%, against a bar of 22% and 143% for predicting no change", "least_change_taken_as_resolved": "37%"}, "dielectric constant κ": {"bar": "missed, with an error in a change of 23%, against a bar of 15% and 40% for predicting no change", "least_change_taken_as_resolved": "27%"}, "mean bond length": {"bar": "missed, with an error in a change of 2.7% among films, against a bar of 2% and 22% for predicting no change", "least_change_taken_as_resolved": "4%"}, "mean coordination number": {"bar": "missed, with an error in a change of 13% (15% among films), against a bar of 10% and 69% for predicting no change", "least_change_taken_as_resolved": "17%"}}, "failed": {"refractive index": "an error in a change of 76%, against a bar of 3.5% and 18% for predicting no change"}}, "atoms_in_the_cell": {"B": 76, "Si": 25}, "density_g_per_cm3": 2.494, "youngs_modulus_gpa": 262.055, "mean_coordination": 5.584, "mean_bond_length_angstrom": 1.912, "formation_energy_ev_per_atom": 0.249, "pressure_gpa": -0.728, "bulk_modulus_gpa": 157.577, "shear_modulus_gpa": 107.151, "hse06_gap_between_levels_at_gamma_ev": 0.541, "failures": ["It gave no response to a field. Its ε∞ was very uneven or far too large, as a level in the gap can make it, and is left out."], "structure_from_the_learned_potential": {"cubic_cell_side_angstrom": 10.048, "positions_angstrom": {"B": [[1.987, 2.854, 5.175], [7.779, 1.097, 4.018], [6.037, 7.283, 6.266], [0.685, 4.449, 3.288], [9.978, 0.998, 6.698], [7.722, 7.027, 5.976], [0.873, 3.954, 6.126], [8.637, 2.847, 7.739], [5.342, 0.059, 1.821], [7.831, 6.584, 8.931], [1.296, 7.461, 0.448], [4.44, 0.623, 3.161], [1.471, 2.964, 8.124], [6.033, 4.634, 7.156], [0.235, 5.792, 2.373], [2.395, 8.134, 1.664], [6.866, 5.134, 8.867], [7.151, 0.689, 9.572], [3.066, 0.733, 7.26], [3.489, 6.206, 6.386], [6.615, 2.604, 3.683], [3.907, 0.741, 8.812], [7.12, 2.218, 8.682], [1.863, 4.222, 0.75], [0.214, 4.278, 1.56], [5.412, 8.1, 7.611], [6.66, 9.953, 4.938], [3.916, 2.414, 9.463], [9.551, 2.894, 6.3], [2.961, 6.991, 2.839], [7.156, 3.701, 9.775], [8.854, 0.077, 9.663], [4.732, 4.946, 5.929], [8.446, 7.296, 7.536], [4.877, 6.533, 5.262], [2.194, 0.204, 8.702], [6.403, 5.655, 5.772], [5.637, 9.174, 3.42], [8.074, 0.342, 2.399], [2.655, 0.451, 3.33], [2.031, 9.384, 4.508], [5.637, 1.909, 2.232], [2.613, 2.423, 6.828], [7.485, 9.314, 3.598], [4.489, 6.212, 9.703], [0.084, 7.305, 3.117], [0.691, 8.408, 1.826], [5.033, 0.385, 4.763], [3.147, 4.107, 2.042], [2.73, 1.246, 0.005], [9.749, 1.561, 9.997], [1.569, 3.388, 2.203], [1.522, 6.202, 3.616], [1.708, 8.135, 3.296], [4.28, 7.758, 6.359], [0.074, 3.836, 7.726], [1.205, 1.637, 9.283], [5.922, 4.883, 0.398], [3.776, 7.263, 8.04], [0.716, 5.721, 0.549], [5.002, 2.03, 4.022], [7.504, 1.989, 2.343], [2.268, 3.029, 9.66], [2.341, 3.997, 3.615], [1.391, 1.285, 7.534], [8.595, 1.385, 8.703], [4.138, 2.082, 7.708], [7.151, 3.692, 7.968], [6.797, 0.784, 1.231], [6.858, 9.203, 1.969], [1.563, 1.316, 4.273], [6.319, 1.604, 5.114], [5.201, 7.678, 9.219], [3.147, 3.416, 8.232], [9.745, 7.094, 1.377], [6.328, 6.503, 9.81]], "Si": [[9.618, 5.504, 8.817], [3.57, 9.548, 5.796], [7.143, 4.591, 4.096], [1.569, 5.845, 5.709], [5.535, 9.638, 9.094], [9.313, 4.002, 4.583], [9.104, 9.36, 7.857], [9.753, 0.034, 1.452], [9.601, 1.561, 4.694], [6.461, 5.876, 2.159], [0.297, 9.285, 5.508], [4.775, 3.285, 1.01], [7.057, 8.968, 6.652], [3.902, 3.475, 4.794], [1.418, 1.447, 2.09], [3.366, 9.886, 1.388], [1.957, 8.186, 8.712], [8.693, 3.06, 0.987], [0.429, 7.393, 7.124], [7.734, 7.506, 1.031], [5.936, 2.39, 6.96], [2.944, 6.085, 0.999], [4.854, 7.211, 3.395], [4.122, 5.059, 7.997], [8.698, 7.935, 4.416]]}}, "structure_relaxed_by_dft": {"cubic_cell_side_angstrom": 10.048, "positions_angstrom": {"B": [[1.957, 2.849, 5.182], [7.783, 1.098, 4.017], [5.996, 7.266, 6.213], [0.698, 4.422, 3.269], [9.859, 0.903, 6.857], [7.684, 7.003, 6.002], [0.834, 4.088, 6.1], [8.706, 2.859, 7.753], [5.361, 0.08, 1.796], [7.872, 6.579, 8.996], [1.297, 7.484, 0.476], [4.469, 0.564, 3.152], [1.467, 2.976, 8.136], [5.998, 4.618, 7.152], [0.323, 5.812, 2.375], [2.39, 8.232, 1.691], [6.859, 5.09, 8.823], [7.214, 0.628, 9.484], [3.043, 0.731, 7.291], [3.489, 6.174, 6.376], [6.593, 2.593, 3.647], [3.908, 0.747, 8.837], [7.16, 2.168, 8.599], [1.897, 4.245, 0.774], [0.238, 4.265, 1.554], [5.389, 8.088, 7.613], [6.7, 9.945, 4.952], [3.921, 2.441, 9.466], [9.427, 3.324, 6.278], [2.931, 7.063, 2.853], [7.206, 3.632, 9.665], [8.887, 0.105, 9.638], [4.727, 4.931, 5.923], [8.425, 7.31, 7.545], [4.824, 6.522, 5.236], [2.182, 0.225, 8.746], [6.398, 5.618, 5.73], [5.644, 9.156, 3.39], [8.078, 0.335, 2.399], [2.632, 0.378, 3.34], [2.009, 9.423, 4.588], [5.635, 1.886, 2.229], [2.602, 2.406, 6.839], [7.481, 9.309, 3.617], [4.336, 6.323, 9.648], [0.098, 7.329, 3.136], [0.678, 8.442, 1.824], [5.035, 0.378, 4.791], [3.155, 4.066, 2.084], [2.734, 1.295, 0.028], [9.735, 1.59, 9.965], [1.583, 3.343, 2.187], [1.552, 6.261, 3.661], [1.703, 8.253, 3.296], [4.264, 7.718, 6.374], [0.122, 3.881, 7.717], [1.218, 1.676, 9.312], [6.023, 4.796, 0.393], [3.748, 7.232, 8.097], [0.738, 5.721, 0.553], [4.98, 1.989, 4.065], [7.499, 1.99, 2.327], [2.275, 3.069, 9.646], [2.322, 3.918, 3.636], [1.352, 1.292, 7.564], [8.715, 1.308, 8.49], [4.129, 2.073, 7.705], [7.135, 3.661, 7.921], [6.875, 0.754, 1.195], [6.906, 9.198, 1.945], [1.501, 1.294, 4.303], [6.293, 1.591, 5.116], [5.2, 7.692, 9.214], [3.146, 3.414, 8.213], [9.762, 7.094, 1.409], [6.306, 6.429, 9.743]], "Si": [[9.662, 5.524, 8.829], [3.593, 9.549, 5.85], [7.066, 4.573, 4.05], [1.626, 5.907, 5.675], [5.55, 9.635, 9.082], [9.241, 3.991, 4.464], [9.234, 9.226, 7.925], [9.747, 0.067, 1.438], [9.551, 1.601, 4.824], [6.424, 5.876, 2.149], [0.26, 9.288, 5.561], [4.784, 3.273, 1.025], [7.033, 8.94, 6.696], [3.884, 3.447, 4.817], [1.465, 1.407, 2.009], [3.415, 9.914, 1.383], [1.919, 8.217, 8.76], [8.694, 3.052, 0.973], [0.448, 7.313, 7.156], [7.752, 7.477, 1.016], [5.918, 2.383, 6.949], [2.956, 6.092, 1.078], [4.842, 7.226, 3.38], [4.133, 5.055, 7.999], [8.691, 7.918, 4.421]]}}, "run_times": ["melt and quenches on learned NEPs in LAMMPS, and an anneal on PET-MAD-S 1.6, 6 runs (99 to 101 atoms): 3,809 to 3,945 s each on 4 vCPUs (AMD EPYC).", "r²SCAN+rVV10 relaxation in VASP, 6 runs (99 to 101 atoms): 319 to 648 s each on 16 vCPUs (AMD EPYC, Intel Xeon).", "r²SCAN response to a field in VASP, with no result, 3 runs: 23 to 42 s each on 16 vCPUs (AMD EPYC, Intel Xeon).", "r²SCAN+rVV10 elastic constants in VASP, 6 runs (99 to 101 atoms): 458 to 704 s each on 16 vCPUs (AMD EPYC, Intel Xeon).", "HSE06 levels in VASP, 4 runs (99 to 101 atoms): 33 to 59 s each on 16 vCPUs (AMD EPYC, Intel Xeon).", "r²SCAN optical spectrum in VASP, 4 runs (99 to 101 atoms): 170 to 218 s each on 16 vCPUs (AMD EPYC, Intel Xeon).", "r²SCAN response to a field in VASP (101 atoms): 528 s on 16 vCPUs (Intel Xeon).", "r²SCAN+rVV10 force constants in VASP (101 atoms): 276 s on 16 vCPUs (Intel Xeon)."]}